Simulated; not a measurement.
{"formula": "Ti6O7", "space_group": "P-1", "property": "plasma frequency and Fermi velocity", "method": {"name": "r²SCAN+U (U = 1.4 eV on Ti)", "program": "The DFT code and BoltzTraP2 26.3.1", "known_error": "In our tests on 28 metals, its plasma frequencies missed the measured ones by 13% in the median and were mostly too high, most of all in the magnets Fe and FeSn, at 1.7 and 2.6 times the measured."}, "notes": ["BoltzTraP2 interpolated the bands from 1081 irreducible k-points. The sums over the Fermi surface are at 300 K, without spin–orbit coupling. The plasma frequency is Drude's, unscreened. All electrons are taken to have one mean free path λ, which isn't calculated. Correlations that make electrons heavier are left out.", "These figures depend on the U, and this method can leave a real Mott insulator metallic.", "These are the figures of the magnetic order that is given, and can change much with that order.", "The remaining notes are on the crystal's structure and ground state.", "r²SCAN+U can choose the wrong magnetic order, or give one to a crystal that really has none.", "A U can give moments to a compound with one d electron that really has none, as it does the metal SrVO₃, and VO₂, whose ions really pair.", "With a U, an order of the d orbitals can distort a crystal far more than it really does."], "caution": "The crystal's structure or ground state is in some doubt; see the notes after the results.", "values": {"plasma_frequency_eV": 1.62, "rms_fermi_velocity_1e5_m_per_s": 2.29, "resistivity_times_mean_free_path_1e-16_ohm_m2": 45.5, "lowest_plasma_frequency_eV": 0.67, "highest_plasma_frequency_eV": 2.54, "resistivity_times_mean_free_path_along_best_axis_1e-16_ohm_m2": 19.6, "resistivity_times_mean_free_path_along_worst_axis_1e-16_ohm_m2": 218}, "structure": {"cell": {"a": 5.013, "b": 5.815, "c": 5.838, "alpha": 61.48, "beta": 75.11, "gamma": 75.13}, "sites": [["Ti", "2i", 0.2126, 0.6253, 0.622], ["Ti", "2i", 0.2421, 0.128, 0.6383], ["Ti", "2i", 0.2531, 0.6331, 0.1156], ["O", "1a", 0, 0, 0], ["O", "1b", 0, 0, 0.5], ["O", "1c", 0, 0.5, 0], ["O", "2i", 0.4939, 0.7501, 0.7364], ["O", "2i", 0.4968, 0.7196, 0.2733]], "relaxed_in": "r²SCAN+U (U = 1.4 eV on Ti)", "starting_structure": "a calculated one from the Open Quantum Materials Database"}, "ground_state": {"method": "r²SCAN+U", "program": "dft", "energy_above_hull_meV_per_atom": 48, "magnetic_order": "antiferromagnetic"}, "notes_on_the_results": {"notes": ["The plasma frequency is 2.54 eV along c, 1.00 at 32° from the normal to the ac plane and 0.67 at 34° from a, with a root mean square of 1.62.", "The resistivity times λ is 19.6 × 10⁻¹⁶ Ω m² along c, 95.5 at 35° from the normal to the ac plane and 218 at 37° from a, with a harmonic mean of 45.5.", "The remaining notes are on the crystal's structure and ground state.", "The crystal's relaxation began in space group C2/m with 13 atoms in the primitive cell, and didn't keep that symmetry.", "The lowest calculated mixture of competing phases rests on the fitted energy of Ti, with which that metal's compounds are usually off by 0.1 eV for each of its atoms, and seldom by over 0.3. Alloys and other metal-rich compounds of Ti are left out in r²SCAN+U, and one of them might lower the mixture.", "The crystal comes out as a metal with its U, which suits insulators: a U favours moments, and an order of charges or orbitals that would open a gap can be missed."]}, "run_times": {"this_property": ["r²SCAN+U single point with band energies, 6 runs (26 atoms, 350 k-points, spin-polarised): from 70 s (bands at 320 k-points) to 2.4 min (bands at 541 k-points) on 16 vCPUs (AMD EPYC), summing to 11 min.", "BoltzTraP2, band interpolation and Boltzmann transport, 3 runs (26 atoms, 8 bands): from 3 s (141 irreducible k-points) to 7 s (1,081 irreducible k-points) on 4 vCPUs (Intel Xeon), summing to 13 s.", "Together these used 3.0 vCPU-hours."]}}